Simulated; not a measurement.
{"material": "amorphous SiO₂/largely crystalline HfO₂ with an oxide layer of 50% Be and 50% Mg", "family": "dipole layers between amorphous silica and largely crystalline hafnia", "design": {"dopant": "Mg", "codopant": "Be", "share": 50}, "added_cations_1e14_per_cm2": {"Be": 3.63, "Mg": 3.63}, "method": "Learned potentials made this structure. NEP89 quenched the two films, and PET-MAD relaxed them, and then, with every mass set to 25 u, melted the middle of the stack at 5000 K, held it at 3200 K for 4.5 ps, cooled it to 1400 K in 9 ps and then to 100 K, and relaxed it. r²SCAN at 500 eV (PAW, Γ point, dipole correction) then relaxed it for up to 12 steps, towards 0.12 eV/Å. Atoms tagged 0 stayed where the potentials put them, and those tagged 2 moved as one body. The undoped stacks' and crystalline oxides' values were calculated beforehand in the DFT code, with the same PAW files. A threshold shift is the vacuum step of a blank, which is the same stack with a layer of HfO₂, less this stack's.", "check_against_measurements": "This method missed its check: for six elements, differences between mean shifts were 0.32 V off, where 0.25 was allowed and predicting no change gives 0.44. That supports a large change's direction, and not its size. The other quantities are unchecked. No measured shift was compared for Be.", "limits": "There is no silicon channel, gate metal or fixed charge, and the layer was put at the interface by hand. The potentials have no explicit long-range electrostatics. PET-MAD's energies favour large dipoles more than r²SCAN's do, so it probably exaggerates differences between layers. The slab's free faces can set its gap. The melt's height is fixed by an assumed volume for each oxide, which the added thickness mostly repeats.", "note": "This is one small glass. Its step scatters from glass to glass by 0.6 to 1.2 V, depending on the layer, so only the mean of many is a prediction. A state's shares are as the DFT code divides it among the atoms, and another division would give other shares.", "zero_of_the_shifts": "The blank only adds HfO₂ to HfO₂, which should shift nothing, yet its vacuum step lies 0.26 ± 0.05 V from that of the stack with no layer, for an unknown cause. So the zero of these shifts is unsure by about that much, and those from the blank were mostly more negative than the measured ones. This layer's mean shift is negative from the blank and positive from the stack with no layer, so the calculation doesn't show which way it moves a threshold.", "threshold_shift_of_all_cells_V": {"mean": -0.134, "standard_error": 0.073, "cells": 125, "mean_from_the_stack_with_no_layer": 0.137}, "r2SCAN": {"vacuum_step_hafnia_less_silica_eV": -0.968, "slab_gap_eV": 3.997, "highest_filled_state_shares": {"O": 0.95, "Si": 0.0, "Hf": 0.05, "Mg": 0.0, "Be": 0.0}, "lowest_empty_state_shares": {"O": 0.47, "Si": 0.01, "Hf": 0.48, "Mg": 0.02, "Be": 0.02}, "threshold_shift_V": -0.532, "largest_force_left_eV_per_angstrom": 0.352, "dopants": {"Be": {"effective_coordination_number": 3.04, "oxygen_bond_angstrom": 1.565, "share_of_its_oxygens_on_Si": 0.55, "share_of_its_oxygens_on_Hf": 0.45}, "Mg": {"effective_coordination_number": 4.43, "oxygen_bond_angstrom": 2.014, "share_of_its_oxygens_on_Si": 0.53, "share_of_its_oxygens_on_Hf": 0.67}}, "Si_O_Si_bridges": 42, "oxygens_on_one_Si": 12, "O_O_bonds": 0}, "structure_from_the_learned_potentials": {"cell_angstrom": [10.5, 10.5, 28.0], "elements": "O Si O O O O Si O O O Si O O O Si O O Si O Si O Si O O O Si O Si Si O Si Si O O O O Si O O O O O Si O O O O O Si Si Si Si O O O O O O O O Si O O Si Si Si O O Si O Si O O Hf O Hf Hf Hf Hf O Hf O Hf Hf O O Hf O Hf O Hf O Hf O O Hf O O O Hf O Hf O O O O O O O O O O Hf O O O O O O O O O O O Hf Hf Hf O Hf O O Hf O O O O Hf O Hf O Hf O O O Mg Be Be O O O O O Be Mg Mg Mg O O Be O", "tags": "0101000010011010010001010111010000100011110111101101010110111110100100111122112212211212121122221111122122211221212221111222122111121211122221211111111111111111", "positions_angstrom": [[2.121, 7.28, 5.26], [6.611, 8.139, 9.937], [10.264, 1.556, 7.995], [1.654, 3.458, 14.827], [2.691, 8.242, 7.749], [8.355, 8.876, 6.814], [4.831, 10.38, 6.144], [0.05, 10.174, 6.034], [7.072, 10.15, 12.4], [6.27, 8.581, 8.382], [0.687, 0.964, 6.771], [2.594, 1.517, 11.908], [1.585, 2.537, 9.772], [10.127, 7.461, 5.631], [1.915, 7.676, 11.398], [0.096, 8.623, 8.047], [5.405, 4.219, 6.41], [5.937, 5.174, 10.06], [1.073, 3.748, 7.6], [0.381, 2.865, 8.754], [3.674, 9.359, 5.565], [9.528, 1.422, 12.016], [3.021, 3.514, 5.737], [0.706, 7.373, 12.38], [0.8, 4.905, 5.276], [1.836, 1.915, 15.263], [0.373, 1.302, 15.703], [5.662, 9.336, 12.416], [0.868, 6.426, 5.844], [6.946, 3.923, 9.771], [1.425, 3.586, 6.024], [3.498, 0.993, 8.366], [4.831, 1.484, 5.67], [4.603, 10.494, 7.736], [8.054, 8.658, 10.521], [6.742, 6.724, 6.653], [9.913, 8.779, 6.585], [4.023, 2.496, 7.968], [3.582, 0.506, 9.892], [2.338, 4.156, 11.742], [8.785, 8.503, 13.297], [8.338, 2.048, 11.112], [6.857, 8.356, 6.896], [4.866, 4.828, 11.254], [3.184, 6.727, 11.778], [9.652, 3.643, 9.508], [6.706, 6.573, 10.339], [1.055, 6.288, 7.462], [3.534, 5.175, 12.163], [8.35, 3.56, 10.5], [1.317, 7.613, 8.352], [7.986, 4.725, 13.322], [0.813, 2.128, 5.621], [6.187, 6.713, 16.087], [2.126, 0.716, 7.514], [2.348, 9.259, 11.459], [4.387, 10.431, 12.564], [6.137, 9.443, 5.9], [9.693, 10.365, 11.55], [1.46, 7.306, 9.901], [3.179, 0.125, 11.384], [0.24, 2.488, 11.96], [3.686, 5.132, 13.795], [5.452, 5.758, 7.023], [8.453, 9.365, 11.925], [3.242, 7.932, 6.232], [4.287, 6.706, 6.416], [5.445, 8.786, 10.897], [4.372, 2.923, 6.425], [5.309, 5.519, 8.63], [1.713, 2.732, 11.372], [8.352, 4.586, 11.734], [7.897, 4.647, 19.044], [7.85, 5.84, 17.016], [2.617, 3.418, 20.719], [4.368, 4.832, 21.205], [4.596, 5.812, 17.212], [9.67, 3.543, 18.641], [4.367, 10.079, 21.218], [6.122, 5.944, 20.925], [6.059, 8.497, 18.685], [9.616, 3.414, 20.723], [0.867, 4.829, 21.205], [1.854, 7.84, 16.325], [0.633, 8.73, 15.014], [2.617, 0.692, 20.922], [9.648, 8.507, 18.642], [4.366, 8.705, 22.69], [0.971, 0.435, 17.513], [7.863, 3.456, 22.678], [4.32, 0.467, 17.367], [2.479, 0.861, 14.278], [9.618, 2.163, 22.307], [2.616, 8.666, 20.735], [4.364, 3.46, 22.676], [0.868, 10.077, 21.218], [0.751, 2.16, 18.464], [6.881, 5.854, 13.615], [0.596, 9.894, 19.132], [10.265, 7.095, 14.091], [6.158, 9.715, 17.073], [7.869, 4.83, 21.208], [0.867, 6.264, 22.736], [7.883, 9.806, 19.103], [4.368, 1.021, 22.735], [6.114, 3.419, 20.721], [6.115, 8.667, 20.735], [7.678, 0.938, 15.395], [6.205, 4.484, 17.107], [0.868, 1.019, 22.737], [0.87, 3.458, 22.676], [8.815, 7.035, 15.645], [2.618, 7.41, 22.314], [9.261, 1.223, 13.582], [7.873, 6.263, 22.738], [9.617, 0.686, 20.927], [6.119, 0.692, 20.924], [0.56, 7.467, 17.763], [7.636, 3.316, 14.041], [3.617, 7.035, 15.859], [7.908, 7.35, 18.351], [9.619, 5.942, 20.92], [9.616, 8.663, 20.733], [4.367, 6.265, 22.734], [6.092, 3.184, 18.608], [7.866, 10.077, 21.22], [6.118, 2.167, 22.305], [0.914, 4.58, 19.057], [2.602, 3.422, 18.457], [8.097, 2.119, 18.506], [4.376, 4.546, 18.997], [2.618, 2.168, 22.304], [1.224, 6.044, 15.158], [2.616, 5.944, 20.92], [2.565, 9.717, 17.009], [4.605, 9.944, 19.061], [7.76, 0.48, 17.443], [7.868, 1.018, 22.74], [9.619, 7.41, 22.314], [0.868, 8.705, 22.69], [6.119, 7.413, 22.316], [9.354, 4.393, 16.826], [7.863, 8.704, 22.692], [4.67, 7.173, 18.563], [10.494, 4.395, 15.281], [3.905, 0.504, 14.067], [6.167, 1.272, 15.573], [2.611, 1.816, 16.761], [5.624, 8.292, 13.616], [2.976, 4.591, 16.756], [9.478, 5.194, 13.856], [9.562, 10.007, 17.035], [2.499, 4.862, 15.115], [7.295, 7.603, 14.523], [9.822, 10.29, 14.884], [4.97, 6.558, 14.346], [4.863, 0.666, 15.19], [6.04, 1.738, 17.079], [8.161, 1.954, 14.327], [4.209, 2.079, 18.663]]}, "structure_after_r2SCAN": {"cell_angstrom": [10.5, 10.5, 28.0], "elements": "O Si O O O O Si O O O Si O O O Si O O Si O Si O Si O O O Si O Si Si O Si Si O O O O Si O O O O O Si O O O O O Si Si Si Si O O O O O O O O Si O O Si Si Si O O Si O Si O O Hf O Hf Hf Hf Hf O Hf O Hf Hf O O Hf O Hf O Hf O Hf O O Hf O O O Hf O Hf O O O O O O O O O O Hf O O O O O O O O O O O Hf Hf Hf O Hf O O Hf O O O O Hf O Hf O Hf O O O Mg Be Be O O O O O Be Mg Mg Mg O O Be O", "tags": "0101000010011010010001010111010000100011110111101101010110111110100100111122112212211212121122221111122122211221212221111222122111121211122221211111111111111111", "positions_angstrom": [[2.121, 7.28, 5.26], [6.642, 8.255, 9.944], [10.264, 1.556, 7.995], [1.806, 3.959, 15.013], [2.691, 8.242, 7.749], [8.355, 8.876, 6.814], [4.831, 10.38, 6.144], [0.05, 10.174, 6.034], [7.2, 10.355, 12.336], [6.27, 8.581, 8.382], [0.687, 0.964, 6.771], [2.19, 1.178, 11.893], [1.585, 2.553, 9.791], [10.127, 7.461, 5.631], [2.08, 7.645, 11.332], [0.096, 8.623, 8.047], [5.405, 4.219, 6.41], [5.987, 5.261, 10.063], [1.073, 3.748, 7.6], [0.381, 2.865, 8.754], [3.674, 9.359, 5.565], [9.58, 1.597, 12.009], [3.021, 3.514, 5.737], [0.944, 7.581, 12.422], [0.8, 4.905, 5.276], [2.215, 2.435, 15.29], [0.835, 1.605, 15.614], [5.778, 9.574, 12.386], [0.868, 6.426, 5.844], [7.063, 4.085, 9.773], [1.425, 3.586, 6.024], [3.498, 0.993, 8.366], [4.831, 1.484, 5.67], [4.603, 10.494, 7.736], [8.105, 8.783, 10.46], [6.742, 6.724, 6.653], [9.913, 8.779, 6.585], [4.023, 2.496, 7.968], [3.644, 0.684, 9.929], [2.64, 3.9, 11.855], [8.926, 8.653, 13.149], [8.338, 2.263, 11.22], [6.857, 8.356, 6.896], [5.038, 4.808, 11.312], [3.226, 6.546, 11.593], [9.686, 3.691, 9.482], [6.666, 6.699, 10.352], [1.055, 6.288, 7.462], [3.682, 5.111, 12.195], [8.442, 3.736, 10.533], [1.317, 7.613, 8.352], [8.243, 5.034, 13.294], [0.813, 2.128, 5.621], [6.438, 7.06, 16.047], [2.126, 0.716, 7.514], [2.757, 9.126, 11.352], [4.519, 10.701, 12.547], [6.137, 9.443, 5.9], [9.745, 10.583, 11.422], [1.429, 7.323, 9.899], [3.271, 0.125, 11.375], [0.245, 2.726, 11.966], [3.844, 5.345, 13.807], [5.452, 5.758, 7.023], [8.552, 9.542, 11.824], [3.242, 7.932, 6.232], [4.287, 6.706, 6.416], [5.526, 8.991, 10.888], [4.372, 2.923, 6.425], [5.309, 5.519, 8.63], [1.747, 2.653, 11.403], [8.553, 4.838, 11.698], [8.24, 5.186, 19.142], [8.115, 6.321, 17.084], [2.96, 3.92, 20.806], [4.711, 5.334, 21.292], [4.893, 6.271, 17.249], [9.972, 4.06, 18.73], [4.71, 10.582, 21.306], [6.465, 6.446, 21.012], [6.407, 8.988, 18.788], [9.959, 3.917, 20.81], [1.21, 5.332, 21.292], [2.126, 8.284, 16.304], [0.875, 9.144, 14.99], [2.96, 1.194, 21.01], [9.994, 9.022, 18.732], [4.709, 9.208, 22.777], [1.309, 0.91, 17.544], [8.207, 3.959, 22.765], [4.64, 0.907, 17.423], [3.064, 1.798, 14.141], [9.961, 2.666, 22.394], [2.96, 9.168, 20.822], [4.707, 3.962, 22.763], [1.212, 10.58, 21.306], [1.03, 2.672, 18.412], [7.076, 6.096, 13.596], [0.951, 10.405, 19.197], [10.469, 7.506, 14.105], [6.506, 10.194, 17.171], [8.212, 5.332, 21.295], [1.21, 6.766, 22.823], [8.234, 10.306, 19.201], [4.711, 1.523, 22.822], [6.458, 3.922, 20.808], [6.458, 9.17, 20.822], [8.029, 1.36, 15.523], [6.508, 4.941, 17.223], [1.211, 1.522, 22.824], [1.213, 3.961, 22.763], [9.025, 7.463, 15.638], [2.961, 7.913, 22.401], [9.402, 1.328, 13.575], [8.216, 6.766, 22.826], [9.96, 1.189, 21.014], [6.463, 1.195, 21.012], [0.87, 7.993, 17.785], [8.014, 3.62, 14.048], [3.858, 7.395, 15.839], [8.24, 7.879, 18.365], [9.962, 6.444, 21.008], [9.959, 9.166, 20.821], [4.711, 6.768, 22.821], [6.366, 3.642, 18.701], [8.209, 10.58, 21.308], [6.461, 2.67, 22.393], [1.233, 5.064, 19.146], [2.911, 3.91, 18.538], [8.376, 2.635, 18.62], [4.679, 5.031, 19.074], [2.962, 2.671, 22.391], [1.429, 6.49, 15.233], [2.959, 6.447, 21.007], [2.88, 10.158, 17.0], [4.93, 10.425, 19.133], [8.083, 0.983, 17.566], [8.211, 1.521, 22.827], [9.962, 7.913, 22.401], [1.211, 9.208, 22.777], [6.462, 7.915, 22.403], [9.602, 4.884, 16.907], [8.206, 9.206, 22.779], [5.046, 7.655, 18.564], [10.656, 4.863, 15.324], [4.307, 1.029, 14.028], [6.503, 1.64, 15.663], [2.958, 2.263, 16.794], [5.757, 8.519, 13.57], [3.258, 5.043, 16.84], [9.697, 5.599, 13.83], [9.898, 10.513, 17.122], [2.678, 5.308, 15.235], [7.479, 7.875, 14.459], [10.11, 10.699, 15.024], [5.184, 6.757, 14.291], [5.242, 1.015, 15.189], [6.342, 2.194, 17.142], [8.458, 2.244, 14.344], [4.512, 2.544, 18.727]]}, "run_times": ["melt and quench of 2 cells with the learned potential PET-MAD, 64 runs (160 atoms): 2,148 to 7,943 s each on 4 vCPUs (AMD EPYC, Intel Xeon).", "r²SCAN relaxation, 126 runs (160 atoms): 101 to 791 s each on 16 vCPUs (AMD EPYC, Intel Xeon).", "HSE06 single point, 4 runs (160 atoms): 426 to 880 s each on 16 vCPUs (AMD EPYC, Intel Xeon)."]}